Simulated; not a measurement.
{"formula": "Ba4GaAs4", "space_group": "P4_2/nmc", "property": "band gap", "method": {"name": "HSE06, without phonons or spin–orbit coupling", "program": "dft", "known_error": "In our tests HSE06 closed several narrow gaps, of up to 0.3 eV, and an optical one of 0.75 eV. A zero can also be false where the real crystal has a lower symmetry."}, "structure": {"origin_choice": 2, "cell": {"a": 9.399, "c": 6.803}, "sites": [["Ba", "8g", 0.25, 0.0167, 0.5572], ["Ga", "2a", 0.75, 0.25, 0.75], ["As", "8g", 0.25, 0.5244, 0.0501]], "relaxed_in": "r²SCAN+rVV10", "starting_structure": "a calculated one from the Alexandria database"}, "values": {"band_gap_eV": 0.0}, "ground_state": {"method": "r²SCAN+rVV10", "program": "dft", "energy_above_hull_meV_per_atom": 62, "band_gap_eV": 0.0, "magnetic_order": "none"}, "run_times": {"this_property": ["HSE06 single point with band energies (18 atoms, 36 k-points, bands at 8 k-points): 67 s on 32 vCPUs (Intel Xeon)."]}}